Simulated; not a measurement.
{"material": "P6₃/mmc Sr(0001) on P6₃/mmc Ti₂AlC(0001)", "family": "joints between two conductors", "design": {"substrate": "Ti2AlC", "film": "Sr", "fit": 1}, "method": "One abrupt interface between two stoichiometric slabs in vacuum, at 0 K, with the film strained to the substrate. Indices are on the axes of each space group's standard setting. Each crystal was relaxed beforehand in r²SCAN+rVV10 in VASP. The learned potential PET-MAD ranked its faces and endings, and with D3 chose the arrangement, and but for magnetic metals and some other magnets set the film's thinning and inner displacements and each slab's far face, which DFT holds as they are. r²SCAN+rVV10 in our DFT code (PAW, 480 eV, dipole correction) relaxed up to 6 Å on each side of the interface, and the same atoms of each slab alone, for up to three pairs of endings. The values are those of the pair with the highest work of separation less the cost of its two cuts, which is the potential's less what the bare slabs gain in DFT.", "check_against_measurements": {"summary": "The works were compared with published values for 30 pairs. The 6 pairs of solid elements, whose values rest on estimated surface energies, were 0.27 J/m² off (root mean square), but the 24 of a metal on a carbide, nitride or boride, mostly measured as liquid drops and then raised by 28% (the median by which the solid metals' calculated surface energies exceed their liquids' measured surface tensions), were 1.3 J/m² too high on average, and their differences hardly beat predicting none (1.15 against 1.26 J/m²). The work functions of 41 faces, nearly all of elements, were 0.31 eV off, and 0.11 eV too low on average. Works between other compounds, and the distance, are unchecked. About a fifth of the library was added after this comparison: most of its magnets, ordered alloys and semimetals, every crystal of over 24 atoms, and those with Pr, Nd or a noble gas.", "properties": {"work of separation": {"bar": "missed, with an error in a change of 1.18 J/m², against a bar of 0.45 and 1.44 for predicting no change", "least_change_taken_as_resolved": "1.45 J/m²"}, "contact potential": {"bar": "missed, with an error in a change of 0.41 eV, against a bar of 0.30 and 0.82 for predicting no change", "least_change_taken_as_resolved": "0.45 eV"}}}, "warnings": ["Nothing tests how far the two crystals would react in time, or whether this interface could be grown. Other faces, endings or oxygen contents can give very different values."], "substrate": {"formula": "Ti2AlC", "space_group": "P6_3/mmc", "lattice_lengths_A": [3.052, 3.052, 13.682], "face": "(0001)", "cells_in_the_ending": 1, "outer_planes_before_relaxing": "Ti, C at 1.1 Å, Ti at 2.3 Å", "on_the_relaxed_bare_face": "each element's outermost atom lies at a depth of 0.0 Å for Ti, 1.1 Å for C and 4.6 Å for Al", "bare_work_function_eV": 4.82}, "film": {"formula": "Sr", "space_group": "P6_3/mmc", "lattice_lengths_A": [4.275, 4.275, 7.102], "face": "(0001)", "cells_in_the_ending": 1, "outer_planes_before_relaxing": "Sr, Sr at 3.6 Å", "note": "The lattice lengths are the unstrained crystal's, and the bare levels the strained film's.", "bare_work_function_eV": 2.91}, "fit": "7 cells of Sr(0001) on 13 of Ti₂AlC(0001), with [1-540] along [7-5-20], in 104.9 Å² and 132 atoms; the film is strained by −2.7% and −2.7% in the plane and +0.3% along its normal", "values": {"work_of_separation_J_per_m2": 2.01, "shortest_distance_across_A": 3.11, "contact_potential_eV": -1.91}, "standard_errors": {}, "definitions": {"work_of_separation_J_per_m2": "The energy to part the interface into two relaxed slabs, with the film still strained.", "shortest_distance_across_A": "The shortest distance between an atom of the substrate and one of the film.", "contact_potential_eV": "The film's work function less the substrate's, on the bare faces that join."}, "search": ["the learned potential PET-MAD, with D3's dispersion, relaxed 32 placings of 2 pairs of endings, and has a work of separation of 1.99 J/m² for this one", "Ti₂AlC ends, before relaxing and in one cell of its face, in Ti, C at 1.1 Å, Ti at 2.3 Å", "Sr ends, before relaxing and in one cell of its face, in Sr, Sr at 3.6 Å"], "other_endings": ["in the same DFT with Ti₂AlC ending in Al, Ti at 2.3 Å, which ranks 0.59 J/m² behind: contact potential −1.37 eV and work of separation 1.45 J/m², with a bare work function of 4.28 eV for Ti₂AlC and Sr–Al nearest across (its joined cell's furthest atom, of Al, moved 0.45 Å)"], "bonding": "shortest distance across 3.11 Å (Sr–Ti, the film's atom first); contacts within 1.17 times their covalent radii and 0.7 Å of both atoms' shortest: Sr–Ti 18.1 per nm² at 3.11–3.80 Å", "structure": {"cell_A": [[-3.052, 10.572, 0.0], [-7.63, -7.929, 0.0], [0.0, 0.0, 38.4]], "symbols": "Al Ti C Ti Al Ti C Ti Al Ti C Ti Al Ti C Ti Al Ti C Ti Al Ti C Ti Al Ti C Ti Al Ti C Ti Al Ti C Ti Al Ti C Ti Al Ti C Ti Al Ti C Ti Al Ti C Ti Al Ti C Ti Al Ti C Ti Al Ti C Ti Al Ti C Ti Al Ti C Ti Al Ti C Ti Al Ti C Ti Al Ti C Ti Al Ti C Ti Al Ti C Ti Al Ti C Ti Al Ti C Ti Al Ti C Ti Sr Sr Sr Sr Sr Sr Sr Sr Sr Sr Sr Sr Sr Sr Sr Sr Sr Sr Sr Sr Sr Sr Sr Sr Sr Sr Sr Sr", "substrate_atoms": 104, "positions_from_the_learned_potential_A": [[-6.1, -3.53, 6.7], [-4.58, -4.41, 8.94], [-6.1, -5.29, 10.1], [-6.1, -3.52, 11.24], [-4.58, -4.41, 13.49], [-6.13, -3.53, 15.74], [-6.11, -5.29, 16.91], [-4.58, -4.35, 18.03], [-7.62, -0.88, 6.7], [-6.1, -1.76, 8.94], [-7.63, -2.64, 10.1], [-7.63, -0.88, 11.24], [-6.1, -1.76, 13.49], [-7.63, -0.89, 15.77], [-7.63, -2.64, 16.92], [-6.05, -1.74, 18.03], [-9.15, 1.76, 6.7], [-7.63, 0.88, 8.94], [-9.15, -0.0, 10.1], [-9.15, 1.76, 11.24], [-7.63, 0.88, 13.49], [-9.14, 1.75, 15.77], [-9.15, -0.01, 16.9], [-7.62, 0.87, 18.08], [-4.57, -0.88, 6.7], [-3.05, -1.76, 8.94], [-4.58, -2.64, 10.1], [-4.58, -0.88, 11.24], [-3.05, -1.76, 13.49], [-4.59, -0.87, 15.7], [-4.59, -2.65, 16.81], [-3.05, -1.77, 17.88], [-6.1, 1.76, 6.7], [-4.58, 0.88, 8.94], [-6.1, -0.0, 10.1], [-6.1, 1.76, 11.24], [-4.58, 0.88, 13.49], [-6.1, 1.77, 15.77], [-6.09, 0.01, 16.88], [-4.53, 0.85, 18.02], [-7.62, 4.4, 6.7], [-6.1, 3.52, 8.94], [-7.63, 2.64, 10.1], [-7.63, 4.4, 11.24], [-6.1, 3.52, 13.49], [-7.64, 4.4, 15.77], [-7.63, 2.64, 16.91], [-6.1, 3.53, 18.08], [-3.05, 1.76, 6.7], [-1.52, 0.88, 8.94], [-3.05, -0.0, 10.1], [-3.05, 1.76, 11.24], [-1.53, 0.88, 13.49], [-3.04, 1.79, 15.74], [-3.04, 0.01, 16.81], [-1.53, 0.82, 18.03], [-4.57, 4.4, 6.7], [-3.05, 3.52, 8.94], [-4.58, 2.64, 10.1], [-4.58, 4.4, 11.24], [-3.05, 3.52, 13.49], [-4.57, 4.4, 15.77], [-4.57, 2.64, 16.9], [-3.06, 3.51, 18.09], [-6.1, 7.05, 6.7], [-4.58, 6.17, 8.94], [-6.1, 5.29, 10.1], [-6.1, 7.05, 11.24], [-4.58, 6.17, 13.49], [-6.11, 7.03, 15.7], [-6.12, 5.28, 16.88], [-4.63, 6.19, 18.03], [-7.62, -6.17, 6.7], [-9.15, 3.52, 8.94], [-10.68, 2.64, 10.1], [-7.63, -6.17, 11.24], [-9.16, 3.52, 13.49], [-7.63, -6.17, 15.77], [-10.67, 2.63, 16.88], [-9.17, 3.51, 18.08], [-1.52, 4.4, 6.7], [-7.63, -4.41, 8.94], [-1.52, 2.64, 10.1], [-1.52, 4.4, 11.24], [-7.63, -4.41, 13.49], [-1.52, 4.4, 15.78], [-1.52, 2.64, 16.92], [-7.62, -4.4, 18.09], [-3.05, 7.05, 6.7], [-9.15, -1.76, 8.94], [-3.05, 5.29, 10.1], [-3.05, 7.05, 11.24], [-9.16, -1.76, 13.49], [-3.03, 7.02, 15.74], [-3.05, 5.28, 16.92], [-9.17, -1.75, 18.09], [-1.52, -0.88, 6.7], [-3.05, 8.81, 8.94], [-4.58, 7.93, 10.1], [-1.52, -0.88, 11.24], [-3.05, 8.81, 13.49], [-1.51, -0.88, 15.7], [-4.57, 7.91, 16.81], [-3.1, 8.78, 18.03], [-6.97, -4.51, 31.7], [-1.3, 2.04, 28.23], [-6.97, -4.53, 24.72], [-1.33, 2.05, 21.09], [-1.08, -0.36, 31.7], [-3.05, -1.74, 28.23], [-1.09, -0.37, 24.7], [-3.05, -1.76, 20.86], [-7.62, 2.66, 31.7], [-9.59, 1.28, 28.23], [-7.62, 2.65, 24.72], [-9.58, 1.3, 21.07], [-5.88, 6.44, 31.7], [-7.84, 5.06, 28.23], [-5.88, 6.44, 24.7], [-7.81, 5.02, 21.08], [-9.37, -1.11, 31.7], [-3.7, 5.44, 28.23], [-9.36, -1.12, 24.72], [-3.66, 5.43, 21.09], [-5.22, -0.74, 31.7], [-7.19, -2.12, 28.23], [-5.22, -0.75, 24.7], [-7.19, -2.17, 21.09], [-3.48, 3.04, 31.7], [-5.45, 1.66, 28.23], [-3.48, 3.04, 24.72], [-5.47, 1.63, 21.07]], "relaxed_positions_A": [[-6.1, -3.53, 6.7], [-4.58, -4.41, 8.94], [-6.1, -5.29, 10.1], [-6.1, -3.52, 11.24], [-4.58, -4.41, 13.49], [-6.12, -3.53, 15.76], [-6.11, -5.29, 16.93], [-4.58, -4.38, 18.03], [-7.62, -0.88, 6.7], [-6.1, -1.76, 8.94], [-7.63, -2.64, 10.1], [-7.63, -0.88, 11.24], [-6.1, -1.76, 13.49], [-7.64, -0.88, 15.77], [-7.64, -2.64, 16.95], [-6.08, -1.75, 18.03], [-9.15, 1.76, 6.7], [-7.63, 0.88, 8.94], [-9.15, -0.0, 10.1], [-9.15, 1.76, 11.24], [-7.63, 0.88, 13.49], [-9.16, 1.76, 15.76], [-9.16, 0.0, 16.93], [-7.63, 0.88, 18.06], [-4.57, -0.88, 6.7], [-3.05, -1.76, 8.94], [-4.58, -2.64, 10.1], [-4.58, -0.88, 11.24], [-3.05, -1.76, 13.49], [-4.59, -0.88, 15.73], [-4.59, -2.64, 16.89], [-3.06, -1.76, 17.98], [-6.1, 1.76, 6.7], [-4.58, 0.88, 8.94], [-6.1, -0.0, 10.1], [-6.1, 1.76, 11.24], [-4.58, 0.88, 13.49], [-6.11, 1.77, 15.76], [-6.11, 0.01, 16.92], [-4.56, 0.86, 18.03], [-7.62, 4.4, 6.7], [-6.1, 3.52, 8.94], [-7.63, 2.64, 10.1], [-7.63, 4.4, 11.24], [-6.1, 3.52, 13.49], [-7.64, 4.4, 15.76], [-7.64, 2.64, 16.93], [-6.12, 3.53, 18.06], [-3.05, 1.76, 6.7], [-1.52, 0.88, 8.94], [-3.05, -0.0, 10.1], [-3.05, 1.76, 11.24], [-1.53, 0.88, 13.49], [-3.05, 1.78, 15.76], [-3.06, 0.0, 16.89], [-1.53, 0.85, 18.03], [-4.57, 4.4, 6.7], [-3.05, 3.52, 8.94], [-4.58, 2.64, 10.1], [-4.58, 4.4, 11.24], [-3.05, 3.52, 13.49], [-4.58, 4.4, 15.77], [-4.58, 2.65, 16.93], [-3.06, 3.51, 18.07], [-6.1, 7.05, 6.7], [-4.58, 6.17, 8.94], [-6.1, 5.29, 10.1], [-6.1, 7.05, 11.24], [-4.58, 6.17, 13.49], [-6.11, 7.04, 15.73], [-6.11, 5.28, 16.92], [-4.61, 6.18, 18.03], [-7.62, -6.17, 6.7], [-9.15, 3.52, 8.94], [-10.68, 2.64, 10.1], [-7.63, -6.17, 11.24], [-9.16, 3.52, 13.49], [-7.63, -6.16, 15.77], [-10.68, 2.64, 16.92], [-9.16, 3.52, 18.06], [-1.52, 4.4, 6.7], [-7.63, -4.41, 8.94], [-1.52, 2.64, 10.1], [-1.52, 4.4, 11.24], [-7.63, -4.41, 13.49], [-1.53, 4.41, 15.78], [-1.53, 2.64, 16.95], [-7.62, -4.4, 18.07], [-3.05, 7.05, 6.7], [-9.15, -1.76, 8.94], [-3.05, 5.29, 10.1], [-3.05, 7.05, 11.24], [-9.16, -1.76, 13.49], [-3.05, 7.04, 15.76], [-3.06, 5.29, 16.95], [-9.17, -1.75, 18.07], [-1.52, -0.88, 6.7], [-3.05, 8.81, 8.94], [-4.58, 7.93, 10.1], [-1.52, -0.88, 11.24], [-3.05, 8.81, 13.49], [-1.52, -0.88, 15.73], [-4.58, 7.93, 16.89], [-3.08, 8.8, 18.03], [-6.97, -4.51, 31.84], [-1.3, 2.04, 28.37], [-6.96, -4.52, 24.77], [-1.33, 2.05, 21.1], [-1.08, -0.35, 31.84], [-3.05, -1.73, 28.37], [-1.07, -0.37, 24.78], [-3.05, -1.74, 21.09], [-7.62, 2.67, 31.84], [-9.59, 1.29, 28.37], [-7.61, 2.65, 24.77], [-9.59, 1.3, 21.09], [-5.88, 6.44, 31.84], [-7.84, 5.06, 28.37], [-5.87, 6.43, 24.77], [-7.82, 5.03, 21.09], [-9.36, -1.11, 31.84], [-3.7, 5.44, 28.37], [-9.35, -1.12, 24.77], [-3.67, 5.44, 21.1], [-5.22, -0.73, 31.84], [-7.19, -2.11, 28.37], [-5.21, -0.74, 24.78], [-7.19, -2.16, 21.1], [-3.48, 3.05, 31.84], [-5.44, 1.66, 28.37], [-3.47, 3.03, 24.77], [-5.47, 1.64, 21.1]], "largest_force_eV_per_A": 0.041}, "run_times": ["structure search with the learned potential PET-MAD and D3 (132 atoms): 107 s on 16 vCPUs (AMD EPYC).", "r²SCAN+rVV10 relaxation of a slab in our DFT code, 2 runs (28 to 132 atoms): 31 to 1,812 s each on 16 vCPUs (AMD EPYC).", "r²SCAN+rVV10 single point of a slab in our DFT code, 2 runs (28 to 132 atoms): 138 to 1,338 s each on 16 vCPUs (AMD EPYC, Intel Xeon).", "r²SCAN+rVV10 relaxation of a slab in our DFT code, 3 runs (104 to 132 atoms): 67 to 469 s each on 16 vCPUs (AMD EPYC, Intel Xeon).", "r²SCAN+rVV10 single point of a slab in our DFT code, 3 runs (104 to 132 atoms): 110 to 384 s each on 16 vCPUs (AMD EPYC, Intel Xeon)."]}